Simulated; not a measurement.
{"formula": "Ba2RuO2Se2", "space_group": "C2/m", "property": "magnetic ground state among collinear orders", "method": {"name": "r²SCAN", "program": "dft", "known_error": "On insulators without a U in our tests, it told rightly whether a magnet has a net moment or is an antiferromagnet in 124 of 135, missed measured ordered moments by 0.4 μB on average, and gave an order to 9 of 22 that really have none. Its competing phases and elements may have used any of our builds. Put on one zero, their energies agreed within 0.13 meV per atom in nine of ten, but about one magnetic run in fifty ended in another state."}, "notes": ["The moments are spins alone, and a site's is that within a sphere whose radius is about 0.4 of its atom's shortest bond."], "caution": "Some of these results are doubtful; see the notes after them.", "structure": {"cell": {"a": 12.358, "b": 4.033, "c": 7.229, "beta": 120.27}, "sites": [["Ba", "4i", 0.19, 0, 0.727], ["Ru", "2a", 0, 0, 0], ["O", "4i", 0.1737, 0, 0.0769], ["Se", "4i", 0.46, 0, 0.7372]], "relaxed_in": "r²SCAN", "starting_structure": "a calculated one from the Alexandria database"}, "values": {"magnetic_order": "antiferromagnetic", "kind_of_order_is_decided_in_this_method": true, "net_moment_μB_per_formula_unit": 0.0, "site_moments_μB": {"Ru": [1.11, -1.11], "O": [0.22, -0.22]}, "list_of_orders": [{"order": "the ground state's order (spins opposed in all of the Ru–Ru pairs at 4.03 Å, half at 6.50 Å, half at 7.03 Å and all at 7.23 Å)", "energy_meV_per_magnetic_atom": -3.3}, {"order": "spins opposed in all of the Ru–Ru pairs at 4.03 Å, half at 6.50 Å, half at 7.03 Å and none at 7.23 Å", "energy_meV_per_magnetic_atom": -2.7}, {"order": "spins opposed in none of the Ru–Ru pairs at 4.03 Å, all at 6.50 Å, none at 7.03 Å and all at 7.23 Å", "energy_meV_per_magnetic_atom": -0.6}, {"order": "parallel spins", "energy_meV_per_magnetic_atom": 0}]}, "ground_state": {"method": "r²SCAN", "program": "dft", "energy_above_hull_meV_per_atom": 57}, "notes_on_the_results": {"notes": ["By their coarse meshes of k-points, the list's energies can be several meV off.", "Spins are opposed in all of the Ru–Ru pairs at 4.03 Å. The spins form alternating (1 1 −1) layers, 3.5 Å apart.", "This is the lowest state found from seven collinear starts. The list's distances and energies, per Ru, are from rougher runs with fewer k-points, on the structure relaxed from parallel spins. With the full k-points, and relaxed only where that promised a gain, this state lies 3.2 meV per Ru below parallel spins. Relaxing this order promised next to no gain, so its structure is the one to which the parallel start relaxed. The list leaves out further states, from +0.7 up.", "Without a U, the gap in r²SCAN of a compound with moments on an open d shell can be several times too narrow.", "The ground state leaves out spin–orbit coupling, which is strong on Ru, and can change or remove the moments, and with them the order and any gap."]}}